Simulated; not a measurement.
{"formula": "Ce2NBr", "space_group": "P6_3/mmc", "property": "magnetic ground state among collinear orders", "method": {"name": "r²SCAN", "program": "dft", "known_error": "On compounds of Ce, Yb and the actinides in our tests, it told rightly whether a magnet has a net moment or is an antiferromagnet in 29 of 41, and gave moments to 30 of 43 that have no magnetic order. Its competing phases and elements may have used any of our builds. Put on one zero, their energies agreed within 0.13 meV per atom in nine of ten, but about one magnetic run in fifty ended in another state."}, "notes": ["The moments are spins alone, and a site's is that within a sphere whose radius is about 0.4 of its atom's shortest bond.", "r²SCAN leaves the 4f electron of trivalent Ce at the Fermi level, which can make an insulator a metal. A partly filled 4f shell has several states in r²SCAN, and a calculation can end in one that is up to 0.1 eV per atom above the lowest.", "r²SCAN can give a metal moments that are too large, or that the real one lacks, and can choose the wrong order.", "The moment on Ce is the spin alone, without the orbital moment, which opposes the spin and is usually larger."], "caution": "Some of these results are doubtful; see the notes after them.", "values": {"magnetic_order": "antiferromagnetic", "kind_of_order_is_decided_in_this_method": true, "net_moment_μB_per_formula_unit": 0.0, "site_moments_μB": {"Ce": [0.9, -0.9]}, "list_of_orders": [{"order": "the ground state's order (spins opposed in all of the Ce–Ce pairs at 3.42 Å, all at 4.78 Å, all at 5.04 Å and all at 6.04 Å)", "energy_meV_per_magnetic_atom": -9.8}, {"order": "spins opposed in all of the Ce–Ce pairs at 3.42 Å, none at 4.78 Å, all at 5.04 Å and none at 6.04 Å", "energy_meV_per_magnetic_atom": -6.7}, {"order": "spins opposed in half of the Ce–Ce pairs at 3.42 Å, half at 4.78 Å, half at 5.04 Å and half at 6.04 Å", "energy_meV_per_magnetic_atom": -5.2}, {"order": "spins opposed in none of the Ce–Ce pairs at 3.42 Å, all at 4.78 Å, none at 5.04 Å and all at 6.04 Å", "energy_meV_per_magnetic_atom": -4.1}, {"order": "parallel spins", "energy_meV_per_magnetic_atom": 0}]}, "structure": {"cell": {"a": 3.702, "c": 14.9}, "sites": [["Ce", "4f", "1/3", "2/3", 0.5898], ["N", "2a", 0, 0, 0], ["Br", "2c", "1/3", "2/3", 0.25]], "relaxed_in": "r²SCAN", "starting_structure": "a calculated one, made by putting other elements into a structure from the Materials Project or the Crystallography Open Database and relaxing it with the learned potential PET-OMat"}, "ground_state": {"method": "r²SCAN", "program": "dft", "energy_above_hull_meV_per_atom": 3}, "notes_on_the_results": {"notes": ["By their coarse meshes of k-points, the list's energies can be several meV off.", "Spins are opposed in all of the Ce–Ce pairs at 3.42 Å and in none at 3.70 Å. The spins form alternating (001) layers, 2.7 to 4.8 Å apart. The pairs that N or Br bridges at over 140° are Ce–N–Ce at 5.04 Å (180°), all opposed; and Ce–Br–Ce at 6.04 Å (141°), all opposed.", "This is the lowest state found from ten collinear starts. The list's distances and energies, per Ce, are from rougher runs with fewer k-points, on the structure relaxed from parallel spins. With the full k-points, and relaxed only where that promised a gain, this state lies 11.4 meV per Ce below parallel spins. Relaxing this order promised next to no gain, so its structure is the one to which the parallel start relaxed. The list leaves out further states, from −2.5 up."]}}